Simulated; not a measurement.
{"formula": "BaUP2S8", "space_group": "P4_2/mbc", "property": "orbital make-up of the electronic states", "method": {"name": "r²SCAN+rVV10, with Löwdin's projections of the states", "program": "our DFT code", "known_error": "In our tests on 61 crystals, our DFT code and VASP agreed within 0.05 eV on a centre and 1 point on a share nine times in ten, but another choice of orbitals often changes a share by 10 to 60% of itself, and typically moves a centre by 0.1 eV, or by 0.3 for an early metal's d and 0.7 for a metal's p."}, "notes": ["Our DFT code projects the states on free atoms' orbitals, made orthogonal by Löwdin's method, and our own script averages over energy, so counts and shares are approximate.", "A shell's centre is the mean energy of the middle 80% of its filled states, over all its element's atoms, and its marks are the means around their 10% and 90% points. Its count includes its share of the bonds, so a formally empty shell has one too.", "Energies are from the valence-band top, and states are counted down to −12 eV, or −17 for Ba 5p, U 6d, P 3p and S 3p. A shell may have gaps between its marks, so its centre is a mean and needn't be a level. Weight in a distant band can pull a mark far out, and the centre too.", "In reality the 5f states of U are much changed by spin–orbit coupling and by correlation, which are left out, so their figures are only a rough guide.", "The shares of the highest filled and the lowest empty state are means over any states that are degenerate with them. Those within 0.3 eV can differ, since a flatter band nearby can outweigh that state.", "The rest of the states lies in shells that aren't named, such as most elements' outer s, or in no orbital, as between the atoms. Most metals' empty p shells aren't projected on, so their neighbours' counts and shares take in part of that weight.", "The empty d shell of Ba is projected on for the shares, and not for the counts.", "The d shells of Ba and U are wide enough to take in part of the neighbours' states, so their weight in the filled states can be too high.", "These states are calculated without spin–orbit coupling, which would split Ba 5p.", "The remaining notes are on the crystal's structure and ground state.", "A partly filled 5f shell has several states in r²SCAN, and a calculation can end in one that is up to 0.1 eV per atom above the lowest, with another gap and another ranking of the magnetic orders.", "The ground state's moments on uranium are the spins alone, without the orbital moments that spin–orbit coupling brings. The real moments on uranium, and their order, may be quite different, or they may vanish.", "r²SCAN puts the filled 5f levels of uranium too high and the empty ones too low, so the real gap may be much wider than r²SCAN's.", "With spin–orbit coupling a gap in r²SCAN+rVV10 is usually too narrow, so it needn't be nearer the real one than the gap without.", "r²SCAN+rVV10 can choose the wrong magnetic order, or give one to a crystal that really has none."], "caution": "The crystal's structure or ground state is in some doubt; see the notes after the results.", "structure": {"cell": {"a": 11.214, "c": 9.692}, "sites": [["Ba", "4d", 0, 0.5, 0.25], ["U", "4b", 0, 0, 0.25], ["P", "8h", 0.0369, 0.2305, 0], ["S", "8h", 0.1343, 0.0747, 0], ["S", "8h", 0.1395, 0.3764, 0], ["S", "16i", 0.0696, 0.7743, 0.1727]], "relaxed_in": "r²SCAN+rVV10", "starting_structure": "a calculated one from the Materials Project"}, "values": {"filled_shells": {"Ba 5p": {"electrons_per_atom": 6.0, "centre_eV": -12.22, "lower_mark_eV": -13.2, "upper_mark_eV": -11.9}, "U 6d": {"electrons_per_atom": 2.3, "centre_eV": null, "lower_mark_eV": null, "upper_mark_eV": -1.4}, "U 5f": {"electrons_per_atom": 2.8, "centre_eV": -0.59, "lower_mark_eV": -2.5, "upper_mark_eV": 0.0}, "P 3p": {"electrons_per_atom": 2.8, "centre_eV": null, "lower_mark_eV": null, "upper_mark_eV": -4.6}, "S 3p": {"electrons_per_atom": 4.6, "centre_eV": -2.64, "lower_mark_eV": -6.0, "upper_mark_eV": -1.0}}, "shares_within_0.3_eV_of_the_valence_band_top_percent": {"U 5f": 88, "S 3p": 9, "U 6d": 1, "the rest": 1}, "shares_within_0.3_eV_of_the_conduction_band_bottom_percent": {"U 5f": 87, "S 3p": 8, "U 6d": 2, "the rest": 3}, "shares_of_the_highest_filled_state_percent": {"U 5f": 82, "S 3p": 13, "U 6d": 3, "Ba 5d": 1, "the rest": 2}, "shares_of_the_lowest_empty_state_percent": {"U 5f": 86, "S 3p": 6, "U 6d": 3, "Ba 5d": 1, "the rest": 4}, "other_spins_edge_below_the_valence_band_top_eV": 0.66, "other_spins_edge_above_the_conduction_band_bottom_eV": 0.88, "top_and_bottom_have_opposite_spins": false}, "ground_state": {"method": "r²SCAN+rVV10", "program": "our DFT code", "energy_above_hull_meV_per_atom": 0, "magnetic_order": "ferromagnetic", "kind_of_order_is_decided_in_this_method": false}, "notes_on_the_results": {"notes": ["Part of U 6d lies far down, among the s bands, which pull its lower mark down to −13.4 eV, and can pull its centre too, which comes out at −4.66 eV, so neither is given as a value.", "Part of P 3p lies far down, among the s bands, which pull its lower mark down to −13.3 eV, and can pull its centre too, which comes out at −7.97 eV, so neither is given as a value.", "The highest energy at which Ba 5p holds most of the states is −11.85 eV, and the next band begins 2.95 eV above that.", "The remaining notes are on the crystal's structure and ground state.", "A distortion to a lower symmetry shifts atoms by up to 0.02 Å, which is averaged out in the structure that is given.", "The ground state's band edges weren't searched for again with spin–orbit coupling, so its gap with that may be too wide."]}, "run_times": {"this_property": ["Our DFT code, r²SCAN+rVV10 single point with density of states, with its SCF unconverged, 2 runs (96 atoms, 3×3×3 k-mesh, 80-point k-mesh for the density of states, spin-polarised): 2.4 h each on 16 vCPUs (AMD EPYC).", "Our DFT code, r²SCAN+rVV10 single point with density of states, 2 runs (96 atoms, 3×3×3 k-mesh, 80-point k-mesh for the density of states, spin-polarised): 1.7 to 2.2 h each on 32 vCPUs (Intel Xeon).", "Together these used 201 vCPU-hours.", "Of these, the runs added for the analysis of the shells (methods run: r²SCAN+rVV10) used 109 vCPU-hours.", "Of these, the runs added for the analysis of the band edges (methods run: r²SCAN+rVV10) used 92 vCPU-hours.", "A calculation may also rest on runs that weren't added for it."]}}